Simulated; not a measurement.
{"subject": "A step of wet etching: the Si–O bond of SiF₃–OSiF₃, attacked in water by H₃O⁺ (hydrolysis), with 3 further water molecules", "context": "The cluster is a free molecule that stands for one site of SiO₂, with no lattice to hold it. The etchant is met in acid baths. Clusters and etchants are crossed systematically, so this needn't be a workable etch, and one step's rate isn't a film's etch rate.", "cluster_smiles": "F[Si](F)(F)[O:2][Si:1](F)(F)F", "etchant_smiles": "[OH3+:3]", "numbered_atoms": "1 is the centre, 2 leaves it, and 3 or an atom like it attacks. Protons on N, O, S and halogens are free to move, so the names are of the starting forms.", "total_charge": 1, "method": {"search": "A learned potential (OrbMol-v2), with a correction for the solvent that we fitted to DFT, searched at random for the complexes, intermediates and saddles, with protons passing directly or by way of the other molecules. It kept only paths on which the named etchant breaks the named bond, though a water may bind the centre too, and which leave the cluster's other bonds whole. So an attack by another of the molecules, on another bond or on a capping group may be faster. Most of that search ran on a quicker network that we taught to copy the potential, which then refined the lowest. All structures are closed shells, so no path by way of radicals, or of the solid's own electrons and holes, was searched.", "structures_and_vibrations": "B3LYP-D4 in PySCF, in a C-PCM continuum of water with SMD's radii (but at least 2 Å for metals), then converged the lowest candidates, followed each saddle downhill to both its ends by relaxations in short steps, and gave the vibrations, by differences of its forces. Its basis is def2-SVP on H to F, and def2-TZVP on heavier atoms without the main groups' f functions, with diffuse functions on N, chalcogens and halogens. Every structure, vibration and energy here is from DFT or beyond. ", "energies": "Final energies are single points by PySCF, in the def2-TZVPD basis with density fitting, in SMD's continuum of water at 25 °C, with SMD18's radii for Br and I and at least 2 Å for each metal. Elements past Kr have def2's scalar-relativistic core potentials, and there is no other relativity, no spin–orbit coupling and no counterpoise correction. The second continuum is C-PCM, with 1.2 times the van der Waals radii (1.32 Å for H, and at least 2.4 Å for metals) and no surface tensions. The values in a vacuum are on the same structures. There most ions with two or more negative charges don't bind their last electrons, which only the basis holds in. CCSD(T) is a composite estimate of its basis limit in a vacuum, with ωB97M-V's solvation energy added: Hartree–Fock in quadruple zeta, MP2's correlation extrapolated from triple and quadruple zeta (both by PySCF), and Psi4's DLPNO-CCSD(T) less its local MP2 in triple zeta, with its normal cut-offs, but for a tight one on pairs and looser ones on triples. The bases are jun-cc-pV(n+d)Z for H, B to F and Al to Cl, cc-pwCVnZ for the d block, and aug-cc-pwCVnZ less its highest diffuse shell for the heavier p block, with core potentials from Cu on. The d block's outer cores and the heavier p block's d shells are correlated, and other cores are frozen. On 14 small reactions of ours, the local approximation was 0.014 eV (0.6% of their mean size) from canonical CCSD(T) on average, and at most 0.04 eV (3%), and bound every complex a little too weakly.", "charges_and_bond_orders": "Charges, Wiberg's bond orders (both in intrinsic atomic orbitals) and frontier levels are ωB97M-V's in SMD. Atoms are numbered by their lines in that point's own structure, and angles are in degrees.", "free_energies": "A free energy adds to each method's energy the zero-point and thermal terms of a rigid rotor and harmonic oscillator, with Grimme's free-rotor entropy for soft modes, at 1 mol/L. Each state is the lowest arrangement that was found for it, with no symmetry number or entropy of conformers, so values are for one bond. Changes of conformer and of hydrogen bonds, the moves of protons away from an intermediate's centre or within the reactants' and products' complexes, and a metal's uptake of water are all taken to be fast.", "barriers_and_rates": "The barrier is the largest rise in free energy along the path, from the separate reactants, their complex, or any intermediate that is reached before that rise's top. B3LYP-D4, with estimated thermal terms, judges which minima off the path are so reached. But where such a minimum seemed deep enough to raise the barrier, and its way in lay within about 30 kJ/mol of that top, ωB97M-V at 25 °C settles it for all methods. Every method's barrier is along the path that is lowest by ωB97M-V, which needn't be its own lowest. Rates are Eyring's, with no tunnelling or recrossing. The continuum is that of pure water at 25 °C at every temperature, which is a rough stand-in for a hot or concentrated bath, and its own entropy is counted in the energy. Bringing molecules together costs a gas's entropy here, so a barrier from the separate reactants probably grows too fast with temperature, by roughly 15 kJ/mol in 100 K, and these rates give no reliable activation energy."}, "known_errors": "These calculations missed their check against measurements, in every method. On 31 measured rates of molecules in water, ωB97M-V's barriers are 13 kJ/mol (17%) off on average, which is over a hundredfold in rate. It orders 49 of 53 clearly different pairs of molecules' rates rightly, but its differences are about as far off as the measured ones are large. Against 19 etch rates of Si, Ge and their compounds, each taken as one site's barrier, it's 27 kJ/mol (30%) off, and orders only 16 of 21 clear pairs rightly, so it doesn't predict selectivities. Its 22 activation energies are 30 kJ/mol (51%) too low on average. No molecule tested an oxidation, fluoride's attack on Si, or any bond of Si or Ge but Si–O, and nothing tested HfO₂, ZrO₂, a low-k film or any III–V compound but AlN. For Si–O bonds, ωB97M-V's barriers are 13 kJ/mol (19%) too high on average for four methylsiloxanes with H₃O⁺ and OH⁻, but 30 (30%) too low against six etch rates of silica. H₃O⁺ has to stay beside the bond, and one of its own few waters attacks, so its barrier is probably higher than in a bath. Water's own path also runs in such a bath, so a barrier above water's doesn't mean that this etchant slows the step. In our own tests, three new searches in place of the one, with an earlier and less thorough way of following them up, moved 102 barriers by 4 kJ/mol (6%) on average, 13 of them by over 10, and by at most 26. Converging and vibrating the structures again in a triple-zeta basis on every atom moved 21 smaller cases' barriers by 1.2 kJ/mol (1.4%) on average, and by at most 4. The forces leave out the grid's response. Adding it, on a finer grid, moved 34 structures' free energies by 0.3 kJ/mol on average (0.4% of a typical barrier), and by at most 3.", "separate_reactants": {"about": "The zero of every level is the cluster alone at 1 mol/L, and the etchant together with its waters at 1 mol/L, each in the continuum.", "cluster": {"centre": "Si6", "centre's_charge": 2.19, "centre's_neighbours": [{"atoms": "Si6–O5", "group": "O(Si), which leaves", "length_ang": 1.591, "bond_order": 0.72, "charge": -1.03, "hydrogen_bonds_accepted": 0}, {"atoms": "Si6–F7", "group": "F", "length_ang": 1.576, "bond_order": 0.68, "charge": -0.56, "hydrogen_bonds_accepted": 0, "angle_from_the_leaving_atom": 111}, {"atoms": "Si6–F8", "group": "F", "length_ang": 1.577, "bond_order": 0.68, "charge": -0.56, "hydrogen_bonds_accepted": 0, "angle_from_the_leaving_atom": 111}, {"atoms": "Si6–F9", "group": "F", "length_ang": 1.577, "bond_order": 0.68, "charge": -0.56, "hydrogen_bonds_accepted": 0, "angle_from_the_leaving_atom": 111}], "highest_filled_eV": -14.073, "lowest_empty_eV": 0.413}, "etchant_with_its_waters": {"molecules": "H₃O⁺ + 3 H₂O", "highest_filled_eV": -12.24, "imaginary_modes_counted_as_real_per_cm": ["30i"]}}, "mechanism": "associative: the centre takes a new group, and the bond breaks afterwards", "lowest_path_found": [{"point": "the reactants' complex", "molecules": "Si₂OF₆ + H₃O⁺ + 3 H₂O", "energy_without_thermal_terms_by_ωB97M-V_kJ_per_mol": -28.2, "centre": "Si6", "centre's_charge": 2.16, "centre's_neighbours": [{"atoms": "Si6–O5", "group": "O(Si), which leaves", "length_ang": 1.59, "bond_order": 0.72, "charge": -1.02, "hydrogen_bonds_accepted": 0}, {"atoms": "Si6–F7", "group": "F", "length_ang": 1.586, "bond_order": 0.66, "charge": -0.57, "hydrogen_bonds_accepted": 0, "angle_from_the_leaving_atom": 108}, {"atoms": "Si6–F8", "group": "F", "length_ang": 1.577, "bond_order": 0.67, "charge": -0.56, "hydrogen_bonds_accepted": 0, "angle_from_the_leaving_atom": 114}, {"atoms": "Si6–F9", "group": "F", "length_ang": 1.577, "bond_order": 0.68, "charge": -0.56, "hydrogen_bonds_accepted": 0, "angle_from_the_leaving_atom": 113}], "imaginary_modes_counted_as_real_per_cm": ["41i"]}, {"point": "saddle 1", "what": "Between the two ends of its descents, Si6–O13 forms and H15 moves from O10 to O12.", "unstable_mode_per_cm": "6, which isn't imaginary", "that_mode_mostly_changes": ["Si6–O13"], "free_energy_at_25_C_kJ_per_mol": {"ωB97M-V": 54.3, "PBE0-D3(BJ)": 55.2, "r²SCAN-D4": 49.2, "LC-ωPBE-D3(BJ)": 57.3, "ωB97M-V in C-PCM": 69.0}, "energy_without_thermal_terms_by_ωB97M-V_kJ_per_mol": -20.3, "centre": "Si6", "centre's_charge": 2.12, "centre's_neighbours": [{"atoms": "Si6–O5", "group": "O(Si), which leaves", "length_ang": 1.608, "bond_order": 0.69, "charge": -1.02, "hydrogen_bonds_accepted": 0}, {"atoms": "Si6–F7", "group": "F", "length_ang": 1.607, "bond_order": 0.63, "charge": -0.59, "hydrogen_bonds_accepted": 0, "angle_from_the_leaving_atom": 102}, {"atoms": "Si6–F8", "group": "F", "length_ang": 1.586, "bond_order": 0.66, "charge": -0.56, "hydrogen_bonds_accepted": 0, "angle_from_the_leaving_atom": 117}, {"atoms": "Si6–F9", "group": "F", "length_ang": 1.585, "bond_order": 0.66, "charge": -0.56, "hydrogen_bonds_accepted": 0, "angle_from_the_leaving_atom": 117}, {"atoms": "Si6–O13", "group": "OH₂", "length_ang": 2.369, "bond_order": 0.18, "charge": -0.69, "hydrogen_bonds_accepted": 1, "angle_from_the_leaving_atom": 79}], "other_changing_bonds": [{"atoms": "O10–H15", "length_ang": 1.087, "bond_order": 0.55}, {"atoms": "O12–H15", "length_ang": 1.381, "bond_order": 0.28}]}, {"point": "intermediate 1", "what": "an adduct", "molecules": "Si₂H₂O₂F₆ + H₃O⁺ + 2 H₂O", "free_energy_at_25_C_kJ_per_mol": {"ωB97M-V": 42.5, "PBE0-D3(BJ)": 43.1, "r²SCAN-D4": 40.3, "LC-ωPBE-D3(BJ)": 41.6, "ωB97M-V in C-PCM": 73.2}, "energy_without_thermal_terms_by_ωB97M-V_kJ_per_mol": -39.2, "centre": "Si6", "centre's_charge": 2.07, "centre's_neighbours": [{"atoms": "Si6–O5", "group": "O(Si), which leaves", "length_ang": 1.644, "bond_order": 0.64, "charge": -1.02, "hydrogen_bonds_accepted": 0}, {"atoms": "Si6–F7", "group": "F", "length_ang": 1.652, "bond_order": 0.57, "charge": -0.62, "hydrogen_bonds_accepted": 0, "angle_from_the_leaving_atom": 95}, {"atoms": "Si6–F8", "group": "F", "length_ang": 1.617, "bond_order": 0.62, "charge": -0.59, "hydrogen_bonds_accepted": 0, "angle_from_the_leaving_atom": 117}, {"atoms": "Si6–F9", "group": "F", "length_ang": 1.617, "bond_order": 0.62, "charge": -0.59, "hydrogen_bonds_accepted": 0, "angle_from_the_leaving_atom": 117}, {"atoms": "Si6–O13", "group": "OH₂", "length_ang": 1.868, "bond_order": 0.42, "charge": -0.7, "hydrogen_bonds_accepted": 0, "angle_from_the_leaving_atom": 91}]}, {"point": "saddle 2", "what": "Between the two ends of its descents, H14 moves from O11 to O10.", "unstable_mode_per_cm": "512i", "that_mode_mostly_changes": ["O10–H14", "O11–H14"], "free_energy_at_25_C_kJ_per_mol": {"ωB97M-V": 55.8, "PBE0-D3(BJ)": 52.5, "r²SCAN-D4": 46.8, "LC-ωPBE-D3(BJ)": 51.6, "ωB97M-V in C-PCM": 88.3}, "energy_without_thermal_terms_by_ωB97M-V_kJ_per_mol": -18.4, "centre": "Si6", "centre's_charge": 2.06, "centre's_neighbours": [{"atoms": "Si6–O5", "group": "O(Si), which leaves", "length_ang": 1.647, "bond_order": 0.63, "charge": -1.02, "hydrogen_bonds_accepted": 0}, {"atoms": "Si6–F7", "group": "F", "length_ang": 1.618, "bond_order": 0.62, "charge": -0.59, "hydrogen_bonds_accepted": 0, "angle_from_the_leaving_atom": 122}, {"atoms": "Si6–F8", "group": "F", "length_ang": 1.618, "bond_order": 0.62, "charge": -0.59, "hydrogen_bonds_accepted": 0, "angle_from_the_leaving_atom": 120}, {"atoms": "Si6–F9", "group": "F", "length_ang": 1.657, "bond_order": 0.57, "charge": -0.62, "hydrogen_bonds_accepted": 0, "angle_from_the_leaving_atom": 94}, {"atoms": "Si6–O11", "group": "OH₂", "length_ang": 1.857, "bond_order": 0.44, "charge": -0.73, "hydrogen_bonds_accepted": 1, "angle_from_the_leaving_atom": 85}], "other_changing_bonds": [{"atoms": "O10–H14", "length_ang": 1.228, "bond_order": 0.4}, {"atoms": "O11–H14", "length_ang": 1.192, "bond_order": 0.43}]}, {"point": "intermediate 2", "what": "an adduct", "molecules": "Si₂HO₂F₆⁻ + 2 H₃O⁺ + H₂O", "free_energy_at_25_C_kJ_per_mol": {"ωB97M-V": 46.4, "PBE0-D3(BJ)": 46.8, "r²SCAN-D4": 41.8, "LC-ωPBE-D3(BJ)": 45.0, "ωB97M-V in C-PCM": 75.9}, "energy_without_thermal_terms_by_ωB97M-V_kJ_per_mol": -34.3, "centre": "Si6", "centre's_charge": 2.04, "centre's_neighbours": [{"atoms": "Si6–O5", "group": "O(Si), which leaves", "length_ang": 1.67, "bond_order": 0.62, "charge": -1.02, "hydrogen_bonds_accepted": 0}, {"atoms": "Si6–F7", "group": "F", "length_ang": 1.724, "bond_order": 0.47, "charge": -0.59, "hydrogen_bonds_accepted": 1, "angle_from_the_leaving_atom": 89}, {"atoms": "Si6–F8", "group": "F", "length_ang": 1.622, "bond_order": 0.62, "charge": -0.59, "hydrogen_bonds_accepted": 0, "angle_from_the_leaving_atom": 118}, {"atoms": "Si6–F9", "group": "F", "length_ang": 1.684, "bond_order": 0.53, "charge": -0.63, "hydrogen_bonds_accepted": 0, "angle_from_the_leaving_atom": 92}, {"atoms": "Si6–O13", "group": "OH", "length_ang": 1.677, "bond_order": 0.67, "charge": -0.84, "hydrogen_bonds_accepted": 1, "angle_from_the_leaving_atom": 120}], "imaginary_modes_counted_as_real_per_cm": ["10i"]}, {"point": "saddle 3", "what": "Between the two ends of its descents, Si6–O5 breaks and H20 moves from O12 to O5.", "unstable_mode_per_cm": "436i", "that_mode_mostly_changes": ["O12–H20", "O5–H20"], "free_energy_at_25_C_kJ_per_mol": {"ωB97M-V": 66.4, "PBE0-D3(BJ)": 65.6, "r²SCAN-D4": 58.0, "LC-ωPBE-D3(BJ)": 68.7, "ωB97M-V in C-PCM": 89.1}, "energy_without_thermal_terms_by_ωB97M-V_kJ_per_mol": 1.8, "centre": "Si6", "centre's_charge": 2.09, "centre's_neighbours": [{"atoms": "Si6–O5", "group": "OH(Si), which leaves", "length_ang": 2.295, "bond_order": 0.2, "charge": -0.96, "hydrogen_bonds_accepted": 0}, {"atoms": "Si6–F7", "group": "F", "length_ang": 1.592, "bond_order": 0.65, "charge": -0.57, "hydrogen_bonds_accepted": 0, "angle_from_the_leaving_atom": 80}, {"atoms": "Si6–F8", "group": "F", "length_ang": 1.595, "bond_order": 0.64, "charge": -0.56, "hydrogen_bonds_accepted": 0, "angle_from_the_leaving_atom": 81}, {"atoms": "Si6–F9", "group": "F", "length_ang": 1.611, "bond_order": 0.62, "charge": -0.59, "hydrogen_bonds_accepted": 0, "angle_from_the_leaving_atom": 179}, {"atoms": "Si6–O11", "group": "OH", "length_ang": 1.63, "bond_order": 0.74, "charge": -0.86, "hydrogen_bonds_accepted": 1, "angle_from_the_leaving_atom": 81}], "other_changing_bonds": [{"atoms": "O5–H20", "length_ang": 1.201, "bond_order": 0.42}, {"atoms": "O12–H20", "length_ang": 1.212, "bond_order": 0.41}], "other_imaginary_modes_counted_as_real_per_cm": ["3i"]}, {"point": "the products' complex", "molecules": "2 SiHOF₃ + H₃O⁺ + 2 H₂O", "energy_without_thermal_terms_by_ωB97M-V_kJ_per_mol": -20.0, "centre": "Si6", "centre's_charge": 2.14, "centre's_neighbours": [{"atoms": "Si6–O5", "group": "OH(Si), which leaves", "length_ang": 3.852, "bond_order": 0, "charge": -0.89, "hydrogen_bonds_accepted": 1}, {"atoms": "Si6–F7", "group": "F", "length_ang": 1.588, "bond_order": 0.65, "charge": -0.56, "hydrogen_bonds_accepted": 0}, {"atoms": "Si6–F8", "group": "F", "length_ang": 1.583, "bond_order": 0.67, "charge": -0.57, "hydrogen_bonds_accepted": 0}, {"atoms": "Si6–F9", "group": "F", "length_ang": 1.585, "bond_order": 0.66, "charge": -0.57, "hydrogen_bonds_accepted": 0}, {"atoms": "Si6–O12", "group": "OH", "length_ang": 1.591, "bond_order": 0.83, "charge": -0.9, "hydrogen_bonds_accepted": 1}]}], "barrier": {"range_over_the_methods_kJ_per_mol": 31.1, "that_range_as_percent_of_ωB97M-V's_barrier": 47, "by_ωB97M-V_it_runs": "from the separate reactants to saddle 3", "its_parts_by_ωB97M-V_kJ_per_mol": {"energy_in_a_vacuum": 134.5, "the_continuum": -132.7, "zero_point_energy": 4.5, "thermal_enthalpy": -5.6, "minus_T_times_entropy": 65.7}, "the_same_rise_by_the_structures'_B3LYP-D4_kJ_per_mol": 56.4}, "rates": [{"celsius": 25, "barrier_by_ωB97M-V_kJ_per_mol": 66.4, "log10_of_the_rate_per_second_with_1_mol_per_L_of_etchant": {"ωB97M-V": 1.2, "PBE0-D3(BJ)": 1.3, "r²SCAN-D4": 2.6, "LC-ωPBE-D3(BJ)": 0.8, "ωB97M-V in C-PCM": -2.8}, "log10_of_the_dilute_rate_constant_from_the_separate_reactants_by_ωB97M-V_L_per_mol_s": 1.2}, {"celsius": 80, "barrier_by_ωB97M-V_kJ_per_mol": 78.3, "log10_of_the_rate_per_second_with_1_mol_per_L_of_etchant": {"ωB97M-V": 1.3, "PBE0-D3(BJ)": 1.4, "r²SCAN-D4": 2.5, "LC-ωPBE-D3(BJ)": 0.9, "ωB97M-V in C-PCM": -2.1}}, {"celsius": 160, "barrier_by_ωB97M-V_kJ_per_mol": 95.5, "log10_of_the_rate_per_second_with_1_mol_per_L_of_etchant": {"ωB97M-V": 1.4, "PBE0-D3(BJ)": 1.5, "r²SCAN-D4": 2.5, "LC-ωPBE-D3(BJ)": 1.2, "ωB97M-V in C-PCM": -1.5}}], "another_path": {"mechanism": "associative: the centre takes a new group, and the bond breaks afterwards", "points": ["the reactants' complex", "saddle 1", "intermediate 1", "saddle 2", "intermediate 2", {"point": "saddle 4", "what": "Between the two ends of its descents, H14 moves from O10 to O5 and H17 moves from O13 to O11.", "unstable_mode_per_cm": "348i", "that_mode_mostly_changes": ["O5–H14", "O10–H14"], "free_energy_at_25_C_kJ_per_mol": {"ωB97M-V": 67.1, "PBE0-D3(BJ)": 67.5, "r²SCAN-D4": 59.1, "LC-ωPBE-D3(BJ)": 65.7, "ωB97M-V in C-PCM": 99.5}, "energy_without_thermal_terms_by_ωB97M-V_kJ_per_mol": 1.7, "centre": "Si6", "centre's_charge": 2.04, "centre's_neighbours": [{"atoms": "Si6–O5", "group": "O(Si), which leaves", "length_ang": 1.885, "bond_order": 0.4, "charge": -0.94, "hydrogen_bonds_accepted": 1}, {"atoms": "Si6–F7", "group": "F", "length_ang": 1.633, "bond_order": 0.58, "charge": -0.57, "hydrogen_bonds_accepted": 1, "angle_from_the_leaving_atom": 87}, {"atoms": "Si6–F8", "group": "F", "length_ang": 1.616, "bond_order": 0.62, "charge": -0.59, "hydrogen_bonds_accepted": 0, "angle_from_the_leaving_atom": 87}, {"atoms": "Si6–F9", "group": "F", "length_ang": 1.655, "bond_order": 0.57, "charge": -0.62, "hydrogen_bonds_accepted": 0, "angle_from_the_leaving_atom": 180}, {"atoms": "Si6–O12", "group": "OH", "length_ang": 1.644, "bond_order": 0.73, "charge": -0.89, "hydrogen_bonds_accepted": 0, "angle_from_the_leaving_atom": 84}], "other_changing_bonds": [{"atoms": "O5–H14", "length_ang": 1.252, "bond_order": 0.36}, {"atoms": "O10–H14", "length_ang": 1.169, "bond_order": 0.45}, {"atoms": "O11–H17", "length_ang": 1.142, "bond_order": 0.48}, {"atoms": "O13–H17", "length_ang": 1.284, "bond_order": 0.35}]}, {"point": "intermediate 3", "what": "an adduct", "molecules": "Si₂H₂O₂F₆ + H₃O⁺ + 2 H₂O", "free_energy_at_25_C_kJ_per_mol": {"ωB97M-V": 60.3, "PBE0-D3(BJ)": 59.9, "r²SCAN-D4": 52.0, "LC-ωPBE-D3(BJ)": 60.1, "ωB97M-V in C-PCM": 82.5}, "energy_without_thermal_terms_by_ωB97M-V_kJ_per_mol": -7.8, "centre": "Si6", "centre's_charge": 2.06, "centre's_neighbours": [{"atoms": "Si6–O5", "group": "OH(Si), which leaves", "length_ang": 1.977, "bond_order": 0.33, "charge": -0.89, "hydrogen_bonds_accepted": 0}, {"atoms": "Si6–F7", "group": "F", "length_ang": 1.605, "bond_order": 0.63, "charge": -0.58, "hydrogen_bonds_accepted": 0, "angle_from_the_leaving_atom": 85}, {"atoms": "Si6–F8", "group": "F", "length_ang": 1.617, "bond_order": 0.61, "charge": -0.57, "hydrogen_bonds_accepted": 0, "angle_from_the_leaving_atom": 83}, {"atoms": "Si6–F9", "group": "F", "length_ang": 1.639, "bond_order": 0.59, "charge": -0.61, "hydrogen_bonds_accepted": 0, "angle_from_the_leaving_atom": 178}, {"atoms": "Si6–O12", "group": "OH", "length_ang": 1.646, "bond_order": 0.72, "charge": -0.86, "hydrogen_bonds_accepted": 1, "angle_from_the_leaving_atom": 85}], "imaginary_modes_counted_as_real_per_cm": ["13i"]}, {"point": "saddle 5", "what": "Between the two ends of its descents, Si6–O5 breaks and H17 moves from O13 to O11.", "unstable_mode_per_cm": "89i", "that_mode_mostly_changes": ["O5–Si6"], "free_energy_at_25_C_kJ_per_mol": {"ωB97M-V": 65.2, "PBE0-D3(BJ)": 65.8, "r²SCAN-D4": 58.6, "LC-ωPBE-D3(BJ)": 66.9, "ωB97M-V in C-PCM": 84.6}, "energy_without_thermal_terms_by_ωB97M-V_kJ_per_mol": -8.1, "centre": "Si6", "centre's_charge": 2.08, "centre's_neighbours": [{"atoms": "Si6–O5", "group": "OH(Si), which leaves", "length_ang": 2.118, "bond_order": 0.26, "charge": -0.88, "hydrogen_bonds_accepted": 0}, {"atoms": "Si6–F7", "group": "F", "length_ang": 1.597, "bond_order": 0.64, "charge": -0.57, "hydrogen_bonds_accepted": 0, "angle_from_the_leaving_atom": 82}, {"atoms": "Si6–F8", "group": "F", "length_ang": 1.606, "bond_order": 0.62, "charge": -0.56, "hydrogen_bonds_accepted": 0, "angle_from_the_leaving_atom": 81}, {"atoms": "Si6–F9", "group": "F", "length_ang": 1.625, "bond_order": 0.61, "charge": -0.6, "hydrogen_bonds_accepted": 0, "angle_from_the_leaving_atom": 178}, {"atoms": "Si6–O12", "group": "OH", "length_ang": 1.636, "bond_order": 0.73, "charge": -0.86, "hydrogen_bonds_accepted": 1, "angle_from_the_leaving_atom": 83}], "other_changing_bonds": [{"atoms": "O11–H17", "length_ang": 1.349, "bond_order": 0.3}, {"atoms": "O13–H17", "length_ang": 1.101, "bond_order": 0.53}]}, "the products' complex"], "barrier_at_25_C_kJ_per_mol": {"ωB97M-V": 67.1, "PBE0-D3(BJ)": 67.5, "r²SCAN-D4": 59.1, "LC-ωPBE-D3(BJ)": 66.9, "ωB97M-V in C-PCM": 99.5}}, "other_minima": [{"point": "intermediate 4", "what": "an adduct", "molecules": "Si₂H₄O₃F₆ + H₃O⁺ + H₂O", "free_energy_at_25_C_kJ_per_mol": {"ωB97M-V": 42.1, "PBE0-D3(BJ)": 52.9, "r²SCAN-D4": 44.1, "LC-ωPBE-D3(BJ)": 43.4, "ωB97M-V in C-PCM": 72.4}, "energy_without_thermal_terms_by_ωB97M-V_kJ_per_mol": -47.5, "centre": "Si6", "centre's_charge": 1.99, "centre's_neighbours": [{"atoms": "Si6–O5", "group": "O(Si), which leaves", "length_ang": 1.71, "bond_order": 0.55, "charge": -1.03, "hydrogen_bonds_accepted": 0}, {"atoms": "Si6–F7", "group": "F", "length_ang": 1.66, "bond_order": 0.56, "charge": -0.62, "hydrogen_bonds_accepted": 0, "angle_from_the_leaving_atom": 94}, {"atoms": "Si6–F8", "group": "F", "length_ang": 1.697, "bond_order": 0.51, "charge": -0.57, "hydrogen_bonds_accepted": 1, "angle_from_the_leaving_atom": 94}, {"atoms": "Si6–F9", "group": "F", "length_ang": 1.656, "bond_order": 0.55, "charge": -0.62, "hydrogen_bonds_accepted": 0, "angle_from_the_leaving_atom": 169}, {"atoms": "Si6–O11", "group": "OH₂", "length_ang": 1.869, "bond_order": 0.41, "charge": -0.68, "hydrogen_bonds_accepted": 0, "angle_from_the_leaving_atom": 85}, {"atoms": "Si6–O12", "group": "OH₂", "length_ang": 1.908, "bond_order": 0.38, "charge": -0.66, "hydrogen_bonds_accepted": 0, "angle_from_the_leaving_atom": 87}]}], "net_reaction": {"about": "That bond's reaction with the neutral reagent, between separate molecules in the continuum with no explicit water, each at 1 mol/L but for water, which is pure. Against eight measured equilibria, ωB97M-V's net reactions are 28 kJ/mol (109%) too favourable for the four in which HF replaces a borate's OH, and 6 (47%) off on average for the rest.", "smiles": "F[Si](F)(F)O[Si](F)(F)F + O >> O[Si](F)(F)F + O[Si](F)(F)F", "free_energy_at_25_C_kJ_per_mol": {"ωB97M-V": -15.2, "PBE0-D3(BJ)": -14.6, "r²SCAN-D4": -14.8, "LC-ωPBE-D3(BJ)": -13.9, "CCSD(T)": -11.4, "ωB97M-V in C-PCM": -14.5}, "energy_without_thermal_terms_by_ωB97M-V_kJ_per_mol": 2.0}, "other_saddles_or_held_points": {"about": "These are the structures' own B3LYP-D4 energies, with no thermal terms, above the reactants' complex. None is on the paths above.", "list": [{"between": ["intermediate 4", "intermediate 1"], "is_a_saddle": true, "energy_kJ_per_mol": 3.4, "changing_bonds_ang": ["Si–O 3.11"]}, {"between": ["intermediate 4", "an adduct"], "is_a_saddle": true, "energy_kJ_per_mol": 31.5, "changing_bonds_ang": ["O–Si 2.00", "O–H 1.06", "O–H 1.45", "O–H 1.20", "O–H 1.22"]}, {"between": ["the products' complex", "an adduct"], "is_a_saddle": false, "energy_kJ_per_mol": 37.9, "changing_bonds_ang": ["O–Si 3.37"]}]}, "starts_in_the_search": 9529, "doubts": ["Some of these results are doubtful; see the notes after them."], "series": ["SiF₃ bound to another Si through O, in which what changes is the group that leaves", "SiF₃–OSiF₃ with each etchant"], "structures_ang": {"the separate cluster": ["F -2.474 0.191 0.785", "Si -1.164 -0.685 0.840", "F -0.711 -0.803 2.345", "F -1.514 -2.130 0.315", "O -0.014 -0.032 -0.045", "Si 1.161 0.679 -0.849", "F 1.416 -0.051 -2.223", "F 2.501 0.647 -0.019", "F 0.798 2.184 -1.148"], "the reactants' complex": ["F -0.942 -2.947 -1.842", "Si -1.044 -1.415 -1.451", "F -2.259 -0.833 -2.274", "F -1.374 -1.383 0.090", "O 0.334 -0.714 -1.816", "Si 1.649 0.113 -2.152", "F 1.545 0.610 -3.655", "F 1.820 1.421 -1.287", "F 2.955 -0.767 -2.079", "O 1.934 -0.626 0.639", "O -1.214 -0.057 3.338", "O -1.344 1.411 -0.564", "O 0.182 1.066 1.498", "H 2.830 -0.450 0.969", "H 1.754 -1.550 0.878", "H -0.422 1.249 0.698", "H -1.504 0.554 4.036", "H -2.032 -0.443 2.984", "H -1.096 2.158 -1.133", "H -2.266 1.584 -0.311", "H -0.389 0.635 2.232", "H 0.882 0.384 1.203"], "saddle 1": ["F 0.096 2.117 -1.601", "Si -0.517 0.774 -2.161", "F -0.429 0.831 -3.737", "F -2.045 0.737 -1.769", "O 0.252 -0.483 -1.582", "Si 1.072 -1.849 -1.366", "F 1.343 -2.333 -2.874", "F 2.561 -1.705 -0.839", "F 0.271 -3.097 -0.806", "O -1.845 -0.652 1.198", "O 1.308 1.371 1.280", "O -1.393 1.748 1.505", "O 0.668 -1.216 0.880", "H -0.895 -1.007 1.116", "H -1.725 0.419 1.333", "H -2.239 -1.031 2.004", "H 1.772 1.787 0.535", "H 1.828 1.604 2.067", "H -0.408 1.771 1.395", "H -1.762 2.320 0.813", "H 1.016 -0.301 1.071", "H 1.071 -1.805 1.539"], "intermediate 1": ["F 2.238 -0.416 1.249", "Si 1.373 0.844 1.665", "F 0.194 0.317 2.583", "F 2.295 1.747 2.581", "O 0.841 1.638 0.418", "Si 0.109 2.225 -0.933", "F 0.735 3.746 -0.777", "F -1.407 2.766 -0.780", "F 0.864 1.990 -2.344", "O 0.912 -1.558 -1.486", "O -0.458 -2.479 0.482", "O -2.160 -0.564 0.653", "O -0.687 0.569 -1.269", "H 0.156 -2.168 -0.282", "H 0.884 -2.097 -2.294", "H 1.853 -1.383 -1.312", "H 0.075 -2.572 1.294", "H -1.160 -1.744 0.630", "H -2.180 -0.092 1.503", "H -3.080 -0.812 0.461", "H -0.067 -0.190 -1.460", "H -1.329 0.232 -0.582"], "saddle 2": ["F -0.319 -0.965 2.563", "Si -0.529 -1.880 1.287", "F 0.870 -2.547 0.962", "F -1.506 -3.050 1.719", "O -1.063 -1.045 0.069", "Si -1.959 -0.465 -1.186", "F -2.987 0.771 -0.998", "F -1.642 -0.959 -2.694", "F -3.164 -1.585 -0.988", "O 1.675 0.030 -1.422", "O -0.615 0.804 -1.367", "O 2.271 0.877 1.103", "O 0.038 2.066 0.857", "H 0.501 0.394 -1.441", "H 1.735 -0.933 -1.542", "H 2.016 0.228 -0.511", "H -0.321 1.644 0.011", "H -0.748 1.451 -2.082", "H 2.343 0.230 1.826", "H 3.038 1.467 1.197", "H 0.947 1.604 1.051", "H -0.579 1.863 1.586"], "intermediate 2": ["F -2.287 -1.565 0.805", "Si -2.562 -0.022 0.564", "F -3.177 0.111 -0.891", "F -3.703 0.404 1.579", "O -1.253 0.854 0.680", "Si 0.064 1.156 1.662", "F 0.882 1.812 0.294", "F 0.163 2.609 2.377", "F -0.707 0.509 3.012", "O 0.202 1.219 -2.096", "O 2.425 -1.065 -0.201", "O 0.500 -1.316 -1.947", "O 1.301 0.028 1.772", "H 0.433 1.521 -1.162", "H 0.250 0.190 -2.098", "H -0.717 1.489 -2.285", "H 1.695 -1.239 -0.886", "H 2.797 -1.924 0.073", "H 0.752 -1.751 -2.781", "H -0.269 -1.809 -1.610", "H 1.989 -0.609 0.631", "H 1.222 -0.601 2.507"], "saddle 3": ["F 0.054 -4.177 -0.233", "Si -0.869 -2.990 -0.748", "F -2.342 -3.344 -0.262", "F -0.882 -3.111 -2.334", "O -0.410 -1.559 -0.248", "Si 1.574 -0.534 -0.778", "F 1.675 -0.515 0.811", "F 1.841 -1.966 -1.428", "F 2.965 0.196 -1.133", "O 0.309 2.971 -0.662", "O 0.559 0.496 -1.529", "O -1.593 -0.179 1.337", "O -0.256 2.177 1.671", "H 0.096 2.722 0.329", "H -1.104 0.678 1.471", "H 1.133 3.493 -0.688", "H 0.477 2.093 -1.126", "H -0.375 0.228 -1.589", "H -1.626 -0.616 2.205", "H -1.004 -0.891 0.553", "H 0.553 2.014 2.187", "H -0.776 2.811 2.195"], "the products' complex": ["F -2.869 0.975 0.620", "Si -2.514 -0.500 1.076", "F -3.097 -1.511 0.009", "F -3.312 -0.754 2.423", "O -0.944 -0.735 1.233", "Si -0.138 1.511 -1.790", "F -1.102 0.251 -1.728", "F 0.454 1.568 -3.257", "F -1.065 2.782 -1.599", "O 0.641 -2.308 -0.222", "O 0.723 1.158 1.837", "O 1.070 1.442 -0.756", "O 2.610 -0.915 -0.709", "H -0.311 -0.013 1.559", "H 0.358 1.911 2.331", "H 0.006 -1.744 0.310", "H 2.266 -0.005 -0.834", "H 1.523 0.883 2.317", "H 0.952 1.417 0.242", "H 0.187 -2.554 -1.049", "H 3.048 -1.155 -1.543", "H 1.515 -1.705 -0.470"], "saddle 4": ["F -2.567 -0.647 -0.001", "Si -1.842 0.733 0.315", "F -1.909 1.558 -1.033", "F -2.757 1.439 1.395", "O -0.352 0.360 0.809", "Si 0.981 1.644 1.165", "F 1.789 1.035 -0.116", "F 1.269 0.842 2.538", "F 2.147 2.779 1.467", "O 0.252 -1.973 1.026", "O -0.177 -2.339 -1.723", "O -0.250 2.715 0.966", "O 0.791 -0.225 -2.417", "H -0.034 -0.842 0.955", "H 0.304 -3.074 -2.145", "H -0.277 -2.421 1.715", "H 0.277 -1.343 -2.050", "H -0.049 -2.426 -0.750", "H -0.056 3.663 1.029", "H 1.192 -2.075 1.274", "H 0.105 0.359 -2.782", "H 1.162 0.240 -1.638"], "intermediate 3": ["F -2.745 -0.782 -0.002", "Si -2.093 0.623 0.312", "F -2.158 1.492 -1.003", "F -2.988 1.324 1.406", "O -0.571 0.382 0.806", "Si 0.762 1.777 1.238", "F 0.875 1.029 2.654", "F -0.499 2.769 1.037", "F 1.816 2.974 1.614", "O 0.252 -1.911 1.073", "O -0.139 -2.222 -1.683", "O 1.578 1.190 -0.065", "O 0.797 -0.009 -2.258", "H -0.199 -0.647 0.951", "H -0.006 -2.332 -0.715", "H -0.230 -2.403 1.760", "H 0.384 -0.979 -2.019", "H 0.359 -2.941 -2.107", "H 2.433 1.614 -0.252", "H 1.191 -1.933 1.330", "H 0.102 0.535 -2.672", "H 1.079 0.451 -1.404"], "saddle 5": ["F -2.808 -0.772 -0.045", "Si -2.126 0.613 0.293", "F -2.164 1.504 -1.010", "F -3.013 1.329 1.385", "O -0.616 0.359 0.799", "Si 0.827 1.840 1.254", "F 0.885 1.055 2.643", "F -0.453 2.786 1.044", "F 1.884 3.016 1.631", "O 0.267 -1.973 1.062", "O -0.089 -2.219 -1.655", "O 1.581 1.207 -0.053", "O 0.745 0.004 -2.256", "H -0.256 -0.619 0.939", "H 0.048 -2.308 -0.682", "H -0.222 -2.514 1.707", "H 0.363 -0.997 -2.003", "H 0.443 -2.917 -2.072", "H 2.449 1.589 -0.269", "H 1.195 -1.984 1.352", "H 0.029 0.532 -2.654", "H 1.030 0.467 -1.411"], "intermediate 4": ["F -2.427 -1.628 0.951", "Si -2.185 -0.076 0.715", "F -2.906 0.281 -0.655", "F -3.002 0.675 1.852", "O -0.652 0.259 0.729", "Si 0.505 1.441 0.293", "F -0.565 2.706 0.391", "F 0.262 1.250 -1.375", "F 1.821 2.422 0.083", "O 0.772 -2.330 -0.584", "O 1.719 0.020 0.288", "O 0.883 1.597 2.156", "O -0.184 -1.019 -2.530", "H 0.135 -2.776 0.000", "H 1.392 -0.888 0.027", "H 1.436 -3.000 -0.822", "H -0.064 -0.087 -2.179", "H 2.584 0.174 -0.129", "H 0.177 1.367 2.786", "H 1.289 2.430 2.456", "H -1.137 -1.170 -2.679", "H 0.146 -1.649 -1.774"]}, "notes_on_the_results": {"doubts": ["For saddle 1: the surface is so flat that the vibrations don't confirm it as a saddle."]}, "run_times": ["search by a learned potential (OrbMol-v2) plus a model of solvation, 2 runs (13 to 22 atoms): 310 to 1,123 s each on 16 vCPUs (AMD EPYC, Intel Xeon).", "convergence of saddles, with the descents to their ends, by B3LYP-D4 in C-PCM water, in PySCF, 8 runs (22 atoms): 280 to 849 s each on 8 vCPUs (AMD EPYC, Intel Xeon).", "relaxation of the lowest candidates by B3LYP-D4 in C-PCM water, in PySCF, 6 runs (22 atoms): 315 to 463 s each on 8 vCPUs (AMD EPYC, Intel Xeon).", "vibrations by B3LYP-D4 in C-PCM water, in PySCF, 11 runs (22 atoms): 592 to 851 s each on 16 vCPUs (AMD EPYC, Intel Xeon).", "def2-TZVPD single points in PySCF, in four functionals in SMD water, and in ωB97M-V also in C-PCM and a vacuum, 17 runs (3 to 22 atoms): 18 to 1,123 s each on 4 vCPUs (AMD EPYC, Intel Xeon).", "search by a learned potential (OrbMol-v2) plus a model of solvation, 3 runs (3 to 9 atoms): 10 to 93 s each on 4 vCPUs (AMD EPYC).", "relaxation of the lowest candidates by B3LYP-D4 in C-PCM water, in PySCF, 4 runs (3 to 13 atoms): 16 to 391 s each on 4 vCPUs (AMD EPYC).", "vibrations by B3LYP-D4 in C-PCM water, in PySCF, 4 runs (3 to 13 atoms): 7 to 152 s each on 4 vCPUs (AMD EPYC, Intel Xeon)."]}